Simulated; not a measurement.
{"formula": "La2Ag3AuGa4", "space_group": "P-4m2", "property": "Bader charges", "method": {"name": "r²SCAN, with Bader's analysis of the density", "program": "our DFT code", "known_error": "In our tests on over 100 crystals, our DFT code's and VASP's mean charges of an element differed by 0.01 e in the median, and by about 0.3 e at most, in perchlorates, where our DFT code's match a calculation with all the electrons."}, "notes": ["Sites are numbered by element in the order of the structure's list, and are given only where an element's atoms differ by 0.05 e or more.", "A Bader charge is not an oxidation state: in a salt it's usually smaller, and in an alloy it also counts how the atoms share the space.", "Our own script averages the atoms' charges, and gives any maximum of the density on a bond between two like atoms of a non-metal or metalloid to those atoms.", "Electrons between the atoms, as in an electride, count as an atom's unless the density has a maximum there.", "The values leave out spin–orbit coupling."], "structure": {"cell": {"a": 4.45, "c": 10.645}, "sites": [["La", "2g", 0, 0.5, 0.2495], ["Ag", "1a", 0, 0, 0], ["Ag", "2g", 0, 0.5, 0.6305], ["Au", "1b", 0.5, 0.5, 0], ["Ga", "1c", 0.5, 0.5, 0.5], ["Ga", "1d", 0, 0, 0.5], ["Ga", "2g", 0, 0.5, 0.8691]], "relaxed_in": "r²SCAN", "starting_structure": "a calculated one from the Alexandria database"}, "values": {"mean_charges_e": {"La": 1.59, "Ag": -0.7, "Au": -1.03, "Ga": -0.01}, "charges_of_unlike_sites_e": {"Ag1": -0.46, "Ag2": -0.82, "Ga1": -0.06, "Ga2": -0.05, "Ga3": 0.03}, "mean_basin_volumes_Å3": {"La": 23.2, "Ag": 22.2, "Au": 25.1, "Ga": 18.2}}, "ground_state": {"method": "r²SCAN", "program": "our DFT code", "energy_above_hull_meV_per_atom": 68, "magnetic_order": "none"}, "run_times": {"this_property": ["Our DFT code, r²SCAN single point with Bader charges (10 atoms, 432 k-points): 78 s on 4 vCPUs (Intel Xeon)."]}}